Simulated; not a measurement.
{"formula": "La2Ir4AuGe3", "space_group": "P-4m2", "property": "orbital make-up of the electronic states", "method": {"name": "r²SCAN, with Löwdin's projections of the states", "program": "our DFT code", "known_error": "In our tests on 61 crystals, our DFT code and VASP agreed within 0.05 eV on a centre and 1 point on a share nine times in ten, but another choice of orbitals often changes a share by 10 to 60% of itself, and typically moves a centre by 0.1 eV, or by 0.3 for an early metal's d and 0.7 for a metal's p."}, "notes": ["Our DFT code projects the states on free atoms' orbitals, made orthogonal by Löwdin's method, and our own script averages over energy, so counts and shares are approximate.", "A shell's centre is the mean energy of the middle 80% of its filled states, over all its element's atoms, and its marks are the means around their 10% and 90% points. Its count includes its share of the bonds, so a formally empty shell has one too.", "Energies are from the Fermi level, and states are counted down to −12 eV, or −17 for La 5d, Ge 4s and Ge 4p. A shell may have gaps between its marks, so its centre is a mean and needn't be a level. Weight in a distant band can pull a mark far out, and the centre too.", "Densities of states are of both spins, and are converged to about 5%, except beside narrow peaks and in dips. Those at the Fermi level are averaged over about 0.1 eV, so beside a steep edge they take in its tail.", "The rest of the states lies in shells that aren't named, such as most elements' outer s, or in no orbital, as between the atoms. Most metals' empty p shells aren't projected on, so their neighbours' counts and shares take in part of that weight.", "The d shell of La is wide enough to take in part of the neighbours' states, so its weight in the filled states and at the Fermi level can be too high.", "The f shell of La is empty in the free atom, so its count is mixed in from other states, and its weight in the filled states and at the Fermi level depends much on the projection.", "These states are calculated without spin–orbit coupling, which would split Au 5d and Ir 5d."], "structure": {"cell": {"a": 4.249, "c": 10.599}, "sites": [["La", "2g", 0, 0.5, 0.2525], ["Ir", "1a", 0, 0, 0], ["Ir", "1b", 0.5, 0.5, 0], ["Ir", "2g", 0, 0.5, 0.6478], ["Au", "1c", 0.5, 0.5, 0.5], ["Ge", "1d", 0, 0, 0.5], ["Ge", "2g", 0, 0.5, 0.8766]], "relaxed_in": "r²SCAN", "starting_structure": "a calculated one from the Alexandria database"}, "values": {"filled_shells": {"La 5d": {"electrons_per_atom": 2.1, "centre_eV": -3.02, "lower_mark_eV": -7.8, "upper_mark_eV": -0.5}, "La 4f": {"electrons_per_atom": 0.2, "centre_eV": -2.01, "lower_mark_eV": -5.1, "upper_mark_eV": -0.3}, "Ir 5d": {"electrons_per_atom": 8.1, "centre_eV": -2.84, "lower_mark_eV": -5.3, "upper_mark_eV": -1.2}, "Au 5d": {"electrons_per_atom": 9.6, "centre_eV": -5.06, "lower_mark_eV": -6.1, "upper_mark_eV": -1.9}, "Ge 4s": {"electrons_per_atom": 1.4, "centre_eV": -9.45, "lower_mark_eV": -10.6, "upper_mark_eV": -3.5}, "Ge 4p": {"electrons_per_atom": 2.8, "centre_eV": -4.08, "lower_mark_eV": -6.4, "upper_mark_eV": -1.1}}, "states_at_the_fermi_level_per_eV_per_atom": 0.48, "mean_states_per_eV_per_atom_in_ranges_from_the_fermi_level": {"−1.5 to 0 eV": 0.61, "−0.3 to 0 eV": 0.43, "0 to 0.3 eV": 0.56, "0 to 1.5 eV": 0.56}, "shares_at_the_fermi_level_percent": {"Ir 5d": 37, "Ge 4p": 21, "La 5d": 21, "Ge 4s": 4, "La 4f": 4, "Au 5d": 3, "the rest": 11}, "states_at_the_fermi_level_per_eV_per_atom_of_its_element": {"La 5d": 0.5, "La 4f": 0.091, "Ir 5d": 0.44, "Au 5d": 0.16, "Ge 4s": 0.062, "Ge 4p": 0.34}}, "ground_state": {"method": "r²SCAN", "program": "our DFT code", "energy_above_hull_meV_per_atom": 81, "magnetic_order": "none"}, "notes_on_the_results": {"notes": ["Within 1.5 eV of the Fermi level the density of states, per eV and atom and averaged over about 0.1 eV, is highest (1.15) at the lower end of that range. Within 1.5 eV of the Fermi level it is lowest (0.32) at +0.55 eV."]}, "run_times": {"this_property": ["Our DFT code, r²SCAN single point with density of states (10 atoms, 324 k-points, 1,792-point k-mesh for the density of states): 43 s on 16 vCPUs (AMD EPYC)."]}}